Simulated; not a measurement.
{"formula": "GaSb", "space_group": "F-43m", "property": "relaxed structure and ground state", "method": {"name": "BLYP", "program": "dft", "in_general": "The crystal is relaxed with density functional theory in a plane-wave PAW code, using BLYP, a GGA functional, with spin. DFT starts from a learned potential's guess (PET-MAD or PET-OMat) where that lies near the starting structure, and from the starting structure too where the guess goes far. A few collinear magnetic orders are tried wherever a moment survives, and the relaxation keeps the starting symmetry unless such an order lowers it. All this is at 0 K, for perfectly ordered crystals, without zero-point energy, spin–orbit coupling, a Hubbard U or long-range dispersion forces."}, "structure": {"cell": {"a": 6.353}, "sites": [["Ga", "4a", 0, 0, 0], ["Sb", "4c", 0.25, 0.25, 0.25]], "relaxed_in": "BLYP", "starting_structure": "a calculated one from the Materials Project", "before_relaxation": {"space_group": "F-43m", "cell": {"a": 6.137}, "sites": [["Ga", "4a", 0, 0, 0], ["Sb", "4c", 0.25, 0.25, 0.25]]}}, "values": {"volume_Å3_per_atom": 32.05, "density_g_per_cm3": 4.96, "formation_energy_eV_per_atom": -0.214, "band_gap_eV": 0.0, "magnetic_order": "none"}, "notes_on_the_results": {"notes": ["Relaxed GaSb: space group F-43m, 2 atoms in the primitive cell, 32.05 Å³ per atom, 4.96 g/cm³", "Neighbours: Ga has 4 Sb at 2.75 Å [tetrahedron]. Sb has 4 Ga at 2.75 Å [tetrahedron].", "Formation energy: −0.214 eV per atom, from α-Ga (space group Cmce) and rhombohedral Sb (space group R-3m).", "Magnetism: no moments survive from a start with parallel spins.", "Band gap (BLYP): none, or under 0.05 eV, as the valence and conduction bands touch or nearly do. The density of states at the Fermi level, averaged over about 0.1 eV, is under 0.02 per eV per atom."]}, "run_times": {"this_calculation": ["BLYP single point, 3 runs (2 atoms): from 2 s (1,024 k-points, light settings) to 5 s (6×6×6 k-mesh, spin-polarised) on 4 vCPUs (Intel Xeon), summing to 10 s.", "BLYP relaxation, 2 runs (2 atoms): 17 s (15×15×15 k-mesh, 4 steps) and 40 s (12×12×12 k-mesh, 5 steps) on 4 vCPUs (Intel Xeon).", "BLYP single point with band energies, 3 runs (2 atoms, 9×9×9 k-mesh): from 2 s (bands at 2 k-points) to 22 s (bands at 376 k-points) on 4 vCPUs (Intel Xeon), summing to 32 s.", "Together these used 6.6 vCPU-minutes."]}}